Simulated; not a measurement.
{"formula": "HfTi4Al", "space_group": "Cmmm", "property": "Bader charges", "method": {"name": "r²SCAN, with Bader's analysis of an all-electron density by linearised augmented plane waves (LAPW), on the structure that was relaxed by PAW", "program": "The DFT code, after a first analysis in the DFT code", "known_error": "LAPW is used since a first analysis by PAW showed a very flat density between the atoms. There a small change of the density can create, remove or multiply the electrons outside the atoms, and the DFT code warns that even a small error or strain can change an atom's charge by over 1 e. We give no figure for LAPW's own error, and these values are for one functional, one volume and one k-mesh, and for its default basis. A larger basis can still change or remove a faint maximum."}, "notes": ["A Bader charge is not an oxidation state: in a salt it's usually smaller, and in an alloy it also counts how the atoms share the space.", "Our own script averages the atoms' charges, and gives any maximum of the density on a bond between two like atoms of a non-metal or metalloid to those atoms.", "Electrons between the atoms, as in an electride, count as an atom's unless the density has a maximum there.", "The values leave out spin–orbit coupling."], "caution": "The crystal's structure or ground state is in some doubt; see the notes after the results.", "values": {"mean_charges_e": {"Hf": -0.14, "Ti": 0.39, "Al": -1.17}, "mean_basin_volumes_Å3": {"Hf": 21.7, "Ti": 15.4, "Al": 22.0}, "electrons_outside_the_atoms_per_formula_unit": 0.24}, "structure": {"cell": {"a": 4.161, "b": 12.388, "c": 4.125}, "sites": [["Hf", "2a", 0, 0, 0], ["Ti", "4i", 0, 0.3297, 0], ["Ti", "4j", 0, 0.1676, 0.5], ["Al", "2c", 0.5, 0, 0.5]], "relaxed_in": "r²SCAN", "starting_structure": "a calculated one from the Alexandria database"}, "ground_state": {"method": "r²SCAN", "program": "dft", "energy_above_hull_meV_per_atom": 68, "magnetic_order": "antiferromagnetic", "kind_of_order_is_decided_in_this_method": false}, "notes_on_the_results": {"notes": ["The density has maxima away from the nuclei, whose 0.24 electrons per formula unit belong to no atom.", "Those maxima are faint: on the way to a nearby nucleus the density falls by at most 0.067%. The charges of a formula unit's atoms add up to the electrons outside the atoms, and so depend on them too.", "A run by PAW on the same build, with a cutoff of 700 eV, has 0.22 electrons per formula unit outside the atoms, and the same charges within 0.01 e.", "The LAPW run was spin-polarised, and its cell of 6 atoms ended with an absolute magnetisation of 1.75 μB, for the first analysis's 1.58.", "The remaining notes are on the crystal's structure and ground state.", "The magnetic order is undecided, since the lowest states are too close to rank with confidence. DFT often gives a metal weak moments that the real one lacks, so this one's may not be real."]}, "run_times": {"this_property": ["r²SCAN single point with Bader charges (6 atoms, 768 k-points, spin-polarised): 3.3 min on 4 vCPUs (AMD EPYC).", "r²SCAN all-electron LAPW single point with Bader charges (6 atoms, 768 k-points, spin-polarised): 11 min on 4 vCPUs (Intel Xeon).", "r²SCAN single point with Bader charges (6 atoms, 768 k-points, spin-polarised, 700 eV cutoff): 2.1 min on 4 vCPUs (Intel Xeon).", "Together these used 64 vCPU-minutes."]}}